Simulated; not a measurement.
{"fragment": "SiCl2", "formula": "SiCl2", "face": "tetragonal MoSi₂(110)", "about": "Part of a network of reactions for the thermal atomic layer deposition of MoSi2 on itself. The slab was cut from the crystal at rev-vdW-DF2's lattice (a = 3.215, c = 7.867 Å), and is 6.8 Å thick, with its lowest 50% of atoms held and Mo and Si outermost. In rev-vdW-DF2 its surface energy is 8% above that of the lowest face that was tried, (112), at chemical potentials midway between those of the film's equilibria with its two neighbouring solids. In rev-vdW-DF2's tests of this slab with Cl, CO and an adatom, a finer k-mesh than the energies' moved an energy of adsorption by up to 0.005 eV (0.2%), a wider cell (where the site was the same) by 0.007 eV (0.3%), and more held layers by 0.04 eV (2.1%), where the percentages are of those energies' mean size. The film is taken to be this form of the crystal, though it may grow in another, or be amorphous.", "method": "Plane-wave PAW DFT. rev-vdW-DF2 made the structures and vibrations, from starts that learned potentials proposed, and r²SCAN+rVV10, optB88-vdW and RPBE are single points on those structures. optB88-vdW is close kin to rev-vdW-DF2, so their agreement shows little, and RPBE has no dispersion, so it binds large fragments too weakly. A star marks what is adsorbed. Each fragment is alone in its cell on a clean face, where a film that grows is crowded and rough. Energies are electronic, with no zero-point energy unless they say so. The slab is Mo28Si56, with its lowest 42 atoms held, in a cell of 1.25 nm² by 22.5 Å, with a dipole correction. Its k-mesh is 2×2 shifted for structures and 3×3 for energies, which are extrapolated from a Gaussian smearing of 0.2 eV. Each energy had a search for lower electronic states. rev-vdW-DF2's also tested for a magnet, and the other methods have spin only where it found one. Free molecules and solids were relaxed in rev-vdW-DF2 too, in cells and meshes of their own, and each method has one cutoff for them and the slab. Atoms count as bonded within 1.22 times the sum of their covalent radii plus 0.1 Å, and hollows of different stacking aren't told apart. Wavenumbers are with the slab held still, so by the reduced mass the stretch of a bond to one of its atoms is too low, by up to about half where that atom is much the lighter.", "search": "The learned potential PET-MAD relaxed 112 starts, which were made by docking it at random sites. It then tried 64 changes to the lowest. Another learned potential relaxed 144 more starts. DFT relaxed 6 of the proposed structures. Its state came from none of those searches' starts, but from a second search or a saddle's descent.", "known_errors": ["Against 9 binding energies of H, O and small molecules on Ru, Rh and Ir, derived from measurements, the mean absolute error was 0.33 eV (29% of the mean size) in rev-vdW-DF2, 0.49 (43%) in r²SCAN+rVV10, 0.33 (29%) in optB88-vdW and 0.29 (25%) in RPBE. In rev-vdW-DF2, all of them were too strong. RPBE's error is mostly that of NH₃ and two alkanes, which it binds too weakly or not at all. In rev-vdW-DF2, 7 differences between them of over 0.2 eV (0.61 on average) were 25% off, and 100% had the right sign. So rev-vdW-DF2 missed our pass mark (0.2 eV and 25%, with differences under 50% off and 85% right in sign). Trends between faces are barely tested. No measured case had a halogen, a precursor or a large ligand, or was on Mo or a compound.", "A random 75 early fragments were searched again, about three times as hard and from another seed. In rev-vdW-DF2 that found a state over 0.1 eV lower (3% of a mean formation energy) in 6 of them, by at most 0.8 eV. The larger ones among them had had about 50 to 65 starts on PET-MAD, where later ones have 112."], "first_starts_that_became_something_else_on_PET-MAD": {"SiCl* + Cl*": 3}, "adsorption_energy_eV": {"reaction": "SiCl2(g) → SiCl2*", "rev-vdW-DF2": -2.53, "r²SCAN+rVV10": -2.92, "optB88-vdW": -2.46, "RPBE": -1.74, "range": "1.18 eV, 49% of their mean size (0.46 eV without RPBE)", "signs": "agree"}, "formation_energy_eV": {"reaction": "2 HCl(g) + SiH4(g) → SiCl2* + 3 H2(g)", "rev-vdW-DF2": -2.73, "r²SCAN+rVV10": -2.83, "optB88-vdW": -2.71, "RPBE": -1.83, "range": "1.00 eV, 40% of their mean size (0.12 eV without RPBE)", "signs": "agree"}, "desorption": {"about": "Whole, by detailed balance with an ideal gas, assuming that every collision sticks with no barrier, on 15 sites a nm². It may react sooner. The adsorbate's atoms vibrate harmonically on a rigid slab, with imaginary modes and those under 50 cm⁻¹ raised to that, which understates the entropy of what is loosely bound.", "°C": [200, 300, 400], "rev-vdW-DF2_zero_point_change_on_adsorbing_eV": 0.05, "free_energy_of_adsorption_at_10_Pa_eV": {"rev-vdW-DF2": [-1.21, -0.95, -0.69], "r²SCAN+rVV10": [-1.59, -1.33, -1.08], "optB88-vdW": [-1.14, -0.88, -0.62], "RPBE": [-0.42, -0.16, 0.1]}, "log10_rate_constant_per_s": {"rev-vdW-DF2": [-8.9, -4.4, -1.3], "r²SCAN+rVV10": [-13.1, -7.9, -4.2], "optB88-vdW": [-8.2, -3.8, -0.8], "RPBE": [-0.6, 2.5, 4.6], "range": [12.5, 10.4, 8.8], "range_without_RPBE": [4.9, 4.1, 3.4]}}, "in_rev-vdW-DF2": {"bonded": "Cl to 1 Mo; Si to 2 Mo and 2 Si", "bonds_to_the_slab_Å": {"Cl1–Mo(s)": [2.65], "Si2–Si(s)": [2.28, 2.28], "Si2–Mo(s)": [2.93, 3.04]}, "own_bonds_Å": {"Cl1–Si2": 2.22, "Si2–Cl3": 2.09}, "bader_charge_e": -0.53, "bader_charges_e": {"Cl1": -0.68, "Si2": 0.89, "Cl3": -0.73}, "work_function_eV": {"clean": 4.45, "with_it": 4.79}, "d_band_centre_of_the_bonded_atoms_when_clean_eV": -0.11, "largest_move_of_a_slab_atom_Å": 0.19, "wavenumbers_cm-1": "46 56 77 113 181 229 302 344 530", "poses_and_their_eV_above_it_on_the_structures_mesh": [["Cl to 1 Mo; Si to 2 Mo and 2 Si", 0.0], ["Si to 1 Mo", 0.14], ["Si to 1 Mo and 2 Si; Cl to 1 Mo", 0.21]], "structure_Å": "Cl1 0.00 0.00 2.59; Si2 0.39 2.04 1.80; Cl3 0.59 3.11 3.58; Mo(s) -0.04 -0.20 -0.05; Si(s) 1.83 1.84 0.04; Si(s) -1.02 2.39 0.04; Mo(s) 0.84 4.38 -0.08"}, "run_times": ["a search for a fragment's poses with the learned potential PET-MAD (87 atoms): 515 s on 16 vCPUs (Intel Xeon).", "relaxations with a learned potential, and not DFT (87 atoms): 12 s on one shared H100.", "rev-vdW-DF2 relaxation of a slab, 7 runs (84 to 87 atoms): 23 to 380 s each on 16 vCPUs (AMD EPYC, Intel Xeon).", "rev-vdW-DF2 single point on a slab, with a search for lower electronic states, 3 runs (84 to 87 atoms): 35 to 751 s each on 16 vCPUs (AMD EPYC, Intel Xeon).", "r²SCAN+rVV10 single point on a slab, with a search for lower electronic states, 2 runs (84 to 87 atoms): 132 to 251 s each on 16 vCPUs (Intel Xeon).", "optB88-vdW single point on a slab, with a search for lower electronic states, 2 runs (84 to 87 atoms): 47 to 63 s each on 16 vCPUs (AMD EPYC, Intel Xeon).", "RPBE single point on a slab, with a search for lower electronic states, 2 runs (84 to 87 atoms): 33 to 101 s each on 16 vCPUs (Intel Xeon).", "rev-vdW-DF2 force constants of an adsorbate by finite differences in the DFT code (87 atoms): 302 s on 16 vCPUs (Intel Xeon)."]}